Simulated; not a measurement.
{"formula": "Ca2NbVO6", "space_group": "P2_1/c", "property": "relaxed structure and formation energy", "method": {"name": "r²SCAN+U (U = 1 eV on V)", "program": "dft", "known_error": "On oxides and halides with a U in our tests, it missed measured formation enthalpies by 0.03 eV per atom and volumes by 1% on average. Its competing phases and elements may have used any of our builds. Put on one zero, their energies agreed within 0.13 meV per atom in nine of ten, but about one magnetic run in fifty ended in another state."}, "notes": ["A learned potential took the relaxation's first steps, and DFT finished it. No distortion of lower symmetry was looked for, except any that an order of spins or orbitals brings, so the crystal may be unstable against one.", "The hull is built from a list of measured and predicted phases of these elements, in the same method. Most of those were relaxed by a learned potential and then loosely by DFT, which in a few left the potential's cell as it was.", "The energies of the metals with a U, and of O₂, F₂ and Cl₂, each have a shift that is fitted to measured formation enthalpies.", "A label such as O1 counts that element's sites, in the structure's order.", "The formation energy is relative to fcc Ca, bcc Nb, V's fitted energy and O₂'s fitted energy.", "Our list of phases has no other structure of this formula, so none was compared.", "Its gap is called direct or indirect in the zone of the magnetic cell, which is twice as large as the crystal's primitive cell and folds its bands.", "In our tests on oxides, the gap in r²SCAN with a U missed measured ones by 0.5 eV on average, and was about as often too wide as too narrow.", "r²SCAN+U can choose the wrong magnetic order, or give one to a crystal that really has none."], "caution": "Some of these results are doubtful; see the notes after them.", "structure": {"cell": {"a": 5.44, "b": 5.563, "c": 9.417, "beta": 125.25}, "sites": [["Ca", "4e", 0.2631, 0.048, 0.751], ["Nb", "2a", 0, 0, 0], ["V", "2d", 0.5, 0, 0.5], ["O", "4e", 0.1634, 0.0255, 0.2507], ["O", "4e", 0.2477, 0.7129, 0.0479], ["O", "4e", 0.3393, 0.2073, 0.0446]], "relaxed_in": "r²SCAN+U (U = 1 eV on V)", "before_relaxation": {"source": "a calculated one from the Alexandria database", "space_group": "P2_1/c", "cell": {"a": 5.491, "b": 5.645, "c": 9.544, "beta": 124.94}, "sites": [["Ca", "4e", 0.2646, 0.0507, 0.7514], ["Nb", "2a", 0, 0, 0], ["V", "2d", 0.5, 0, 0.5], ["O", "4e", 0.157, 0.0281, 0.2494], ["O", "4e", 0.2493, 0.7108, 0.0503], ["O", "4e", 0.3425, 0.2053, 0.0464]]}}, "values": {"formation_energy_eV_per_atom": -3.167, "energy_above_hull_meV_per_atom": 0, "band_gap_eV": 1.06, "gap_is_direct": false, "least_direct_gap_eV": 1.18, "density_g_per_cm3": 4.57, "volume_Å3_per_atom": 11.64, "magnetic_order": "antiferromagnetic", "kind_of_order_is_decided_in_this_method": true, "net_moment_μB_per_formula_unit": 0.0, "dimensions_of_bonding": 3, "is_polar": false, "nearest_neighbours_Å": {"Nb–O": 1.97, "V–O": 1.98, "Ca–O": 2.35}, "neighbours": {"Ca": "8 O at 2.35 to 2.73 Å [2 more O at 3.16 to 3.24 Å]", "Nb": "6 O (2 at 1.97, 2 at 1.99 and 2 at 2.00 Å) [NbO₆ octahedron]", "V": "6 O (2 at 1.98, 2 at 2.00 and 2 at 2.05 Å) [VO₆ octahedron]", "O1": "1 V at 1.98 Å, 1 Nb at 1.99 Å (V–O–Nb 151°) and 2 Ca at 2.35 and 2.43 Å", "O2": "1 Nb at 1.97 Å, 1 V at 2.05 Å (Nb–O–V 151°) and 3 Ca (1 at 2.36, 1 at 2.57 and 1 at 2.73 Å)", "O3": "1 V at 2.00 Å, 1 Nb at 2.00 Å (V–O–Nb 152°) and 3 Ca (1 at 2.37, 1 at 2.59 and 1 at 2.70 Å)"}, "shortest_distances_of_other_pairs_Å": {"Ca–V": 3.16, "Ca–Nb": 3.17, "Ca–Ca": 3.8, "Nb–V": 3.85}, "lowest_mixture_of_other_formulas": [{"formula": "Ca4Nb2O9", "space_group": "P2_1/c", "share_of_atoms": 0.375, "formation_energy_eV_per_atom": -3.332, "structure_is_from": "the Materials Project"}, {"formula": "CaV2O4", "space_group": "P2_1/c", "share_of_atoms": 0.35, "formation_energy_eV_per_atom": -2.81, "structure_is_from": "the Materials Project"}, {"formula": "Ca2Nb2O7", "space_group": "P2_1", "share_of_atoms": 0.275, "formation_energy_eV_per_atom": -3.294, "structure_is_from": "the Materials Project"}], "energy_above_that_mixture_meV_per_atom": -28}, "notes_on_the_results": {"notes": ["Through its 8 O, Ca shares faces with 1 Nb and 1 V, edges with 4 Ca, 2 Nb and 2 V, and corners with 6 Ca, 1 Nb and 1 V. Through its 6 O, Nb shares faces with 2 Ca, edges with 4 Ca, and corners with 2 Ca and 6 V. Through its 6 O, V shares faces with 2 Ca, edges with 4 Ca, and corners with 2 Ca and 6 Nb.", "The relaxed crystal is itself among the listed phases, one from Alexandria.", "Occupations of the d shells' natural orbitals, out of 1 for each spin, with U = 1 eV on V: V, majority 0.97, 0.96, 0.27, 0.22, 0.15 and minority 0.23, 0.21, 0.11, 0.09, 0.08.", "The electrons with a U may settle in several states, and this is the lowest that a search found in this cell."]}, "run_times": {"relaxation_and_ground_state": ["The learned potential PET-OMat, first guess at the structure, which DFT may not use (20 atoms): 9 s on 4 vCPUs (AMD EPYC).", "r²SCAN+U single point, 7 runs (20 atoms): from 9 s (36 k-points, light settings) to 38 s (36 k-points, spin-polarised) on 4 vCPUs (AMD EPYC), summing to 2.9 min.", "r²SCAN+U single point, 12 runs (spin-polarised): from 10 s (20 atoms, 36 k-points, light settings) to 80 s (40 atoms, 96 k-points) on 16 vCPUs (AMD EPYC), summing to 5.5 min.", "r²SCAN+U search for the lowest filling of the orbitals (20 atoms, 12 k-points, spin-polarised, light settings): 7.4 min on 4 vCPUs (AMD EPYC).", "r²SCAN+U search for the lowest filling of the orbitals (40 atoms, 8 k-points, spin-polarised, light settings): 35 s on 16 vCPUs (AMD EPYC).", "r²SCAN+U relaxation (20 atoms, 72 k-points, spin-polarised, 10 steps): 39 s on 16 vCPUs (AMD EPYC).", "r²SCAN+U single point with band energies, 3 runs (40 atoms, 96 k-points, spin-polarised): from 50 s (bands at 15 k-points) to 1.8 min (bands at 68 k-points) on 16 vCPUs (AMD EPYC), summing to 3.6 min.", "Together these used 3.5 vCPU-hours."]}}